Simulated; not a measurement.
{"formula": "Ti2IBrCl2", "space_group": "Pmn2_1", "property": "effective masses", "method": {"name": "r²SCAN+U+rVV10 without spin–orbit coupling or phonons, as the bare bands' conductivity masses, averaged over each edge's carriers at 300 K", "program": "The DFT code and BoltzTraP2 26.3.1"}, "notes": ["The layers lie in the ab plane.", "A carrier's mass is the harmonic mean over directions.", "The distance to the next band is the least at one k-point, among the states within 0.1 eV of the edge.", "The masses are averaged over magnetic domains.", "The moments are held in their order, which a real crystal may have lost at 300 K. Another order, even of nearly the same energy, can halve or double a heavy mass.", "Values are capped at 50 mₑ. A heavier mass is only rough, and the interpolation's noise can make it far too light.", "These masses can depend strongly on the U, and with the same U two codes differed by a quarter in one of our tests. Real carriers in such a crystal may hop as small polarons, which are left out.", "The remaining notes are on the crystal's structure and ground state.", "In our tests on five chlorides and bromides, the gap in r²SCAN with a U was up to 1.5 eV too narrow.", "r²SCAN+U+rVV10 can choose the wrong magnetic order, or give one to a crystal that really has none."], "caution": "Some of these results are doubtful; see the notes after them.", "structure": {"cell": {"a": 3.888, "b": 6.657, "c": 12.99}, "sites": [["Ti", "2a", 0, -0.1168, 0.0005], ["Ti", "2a", 0, 0.613, 0.5], ["I", "2a", 0, 0.2203, 0.8591], ["Br", "2a", 0, 0.5482, 0.1202], ["Cl", "2a", 0, 0.2823, 0.4], ["Cl", "2a", 0, 0.9452, 0.5996]], "relaxed_in": "r²SCAN+U+rVV10 (U = 1.4 eV on Ti)", "starting_structure": "a calculated one from the Open Quantum Materials Database"}, "values": {"electron_mass_mₑ": 8.0, "electron_masses_by_direction_mₑ": {"along a": 4.8, "along b": 6.5, "along c": "over 50"}, "electron_mass_within_layers_mₑ": 5.5, "electron_density_of_states_mass_mₑ": 7.9, "effective_density_of_conduction_states_at_300_K_per_cm3": 5.5e+20, "distance_to_the_next_conduction_band_of_its_spin_eV": 0.0, "hole_mass_mₑ": 10, "hole_masses_by_direction_mₑ": {"along b": 6.3, "along a": 7.8, "along c": "over 50"}, "hole_mass_within_layers_mₑ": 7.0, "hole_density_of_states_mass_mₑ": 11, "effective_density_of_valence_states_at_300_K_per_cm3": 8.8e+20, "distance_to_the_next_valence_band_of_its_spin_eV": 0.0}, "ground_state": {"method": "r²SCAN+U+rVV10", "program": "dft", "energy_above_hull_meV_per_atom": 22, "magnetic_order": "antiferromagnetic"}, "notes_on_the_results": {"notes": ["Electrons: 4.77 mₑ along a, 6.50 along b and 90 along c, with a harmonic mean of 8.01. Within the layers the mass runs from 4.77 mₑ along a to 6.50 along b, with a harmonic mean of 5.50. Their density-of-states mass, with all bands and valleys, is 7.88 mₑ. At the edge's own wavevector, the next band of its spin lies 0.01 eV higher. Among the states within 0.1 eV of the edge, that vertical distance falls to zero.", "Holes: 6.33 mₑ along b, 7.84 along a and 100 along c, with a harmonic mean of 10.2. Within the layers the mass runs from 6.33 mₑ along b to 7.84 along a, with a harmonic mean of 7.01. Their density-of-states mass, with all bands and valleys, is 10.7 mₑ. At the edge's own wavevector, the next band of its spin lies 0.03 eV lower. Among the states within 0.1 eV of the edge, that vertical distance falls to zero.", "The magnetic cell is twice as large as the crystal's primitive cell. That folds the bands, so the next band can be the same one, brought from another wavevector.", "The remaining notes are on the crystal's structure and ground state.", "The crystal's relaxation moved far from the starting structure.", "In its magnetic order, a distortion strains the crystal by up to 0.2% and shifts atoms by up to 0.02 Å, which is averaged out in the structure that is given."], "on_the_method": {"known_error": "We have no test on magnets or on bands as narrow as its electrons' and holes', whose masses depend strongly on the functional and the U, and whose real carriers often hop as small polarons."}}, "run_times": {"this_property": ["r²SCAN+U+rVV10 single point with band energies, 4 runs (24 atoms, 60 k-points, spin-polarised): from 62 s (bands at 36 k-points) to 13 min (bands at 320 k-points) on 16 vCPUs (Intel Xeon), summing to 36 min.", "BoltzTraP2, band interpolation and Boltzmann transport (24 atoms, 24 bands, 205 irreducible k-points): 8 s on 4 vCPUs (AMD EPYC).", "Together these used 9.7 vCPU-hours."]}}